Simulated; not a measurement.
{"formula": "NaScGe2O6", "space_group": "C2/c", "property": "Seebeck coefficient against doping and temperature", "of": {"carriers": "holes"}, "method": {"name": "Boltzmann equation at a constant relaxation time, on HSE06's bands with spin–orbit coupling, as our own script fitted them to its levels and r²SCAN's", "program": "The DFT code and BoltzTraP2 26.3.1", "known_error": "In our only tests with gaps over 1 eV in r²SCAN, on three oxides and TiCoSb, whose gaps reach 2.2 eV, it fell short of all 14 measured coefficients, typically by a third."}, "notes": ["BoltzTraP2 interpolated the bands from 156 k-points that symmetry leaves distinct, and misses further points near the edges by about 2 meV.", "Each mass is that of one parabolic band with as many holes and the same conductivity or Seebeck coefficient.", "The values without an axis are for grains of all orientations side by side. In so low a symmetry the axes are the conductivity's principal ones, which are found anew at each doping and temperature.", "While one sign of carrier conducts, the coefficient depends on how the relaxation time changes with energy, and not on its length. The second set of values has scattering in proportion to the density of states, which in doped crystals missed measurements by more, nearly always falling short, and sometimes had the wrong sign.", "Doping only moves the Fermi level in the static crystal's bands, which is crude at 10²¹ per cm³. Phonon drag and polarons are left out, and whether the crystal can be so doped or so heated isn't calculated.", "The remaining notes are on the crystal's structure and ground state.", "The gap in r²SCAN is typically 20 to 30% too narrow, by our tests."], "caution": "Some of these results are doubtful; see the notes after them.", "structure": {"cell": {"a": 10.213, "b": 9.132, "c": 5.583, "beta": 107.47}, "sites": [["Na", "4e", 0, 0.1977, 0.25], ["Sc", "4e", 0, 0.599, 0.25], ["Ge", "8f", 0.2107, 0.0917, 0.7586], ["O", "8f", 0.1104, 0.4185, 0.1379], ["O", "8f", 0.1397, 0.0088, 0.9773], ["O", "8f", 0.1408, 0.2635, 0.6882]], "relaxed_in": "r²SCAN", "starting_structure": "a measured one from the Crystallography Open Database"}, "values": {"net_doping_per_cm3": [1e+18, 1e+19, 1e+20, 1e+21], "seebeck_coefficient_microvolt_per_K": {"300 K": [671, 473, 282, 128], "600 K": [783, 585, 388, 201], "900 K": [840, 641, 443, 250]}, "seebeck_coefficient_with_scattering_by_density_of_states_microvolt_per_K": {"300 K": [583, 386, 194, 43], "600 K": [696, 498, 301, 118], "900 K": [764, 566, 369, 179]}, "seebeck_coefficient_by_axis_microvolt_per_K": {"best conducting": {"300 K": [672, 474, 283, 130], "600 K": [789, 590, 394, 208], "900 K": [849, 651, 453, 260]}, "second": {"300 K": [675, 477, 287, 133], "600 K": [780, 582, 384, 194], "900 K": [827, 629, 431, 235]}, "third": {"300 K": [662, 464, 271, 110], "600 K": [774, 576, 379, 196], "900 K": [838, 640, 442, 250]}}, "conductivity_over_relaxation_time_1e18_per_ohm_m_s": {"300 K": [0.0072, 0.071, 0.69, 5.7], "600 K": [0.0045, 0.045, 0.45, 3.9], "900 K": [0.0032, 0.032, 0.31, 2.9]}, "conductivity_over_relaxation_time_by_axis_1e18_per_ohm_m_s": {"best conducting": {"300 K": [0.0097, 0.096, 0.94, 7.8], "600 K": [0.0062, 0.062, 0.61, 5.5], "900 K": [0.0045, 0.045, 0.45, 4.2]}, "second": {"300 K": [0.0077, 0.076, 0.74, 6.4], "600 K": [0.0049, 0.049, 0.48, 4.3], "900 K": [0.0033, 0.033, 0.33, 3.0]}, "third": {"300 K": [0.0042, 0.042, 0.4, 3.0], "600 K": [0.0024, 0.024, 0.24, 2.0], "900 K": [0.0016, 0.016, 0.16, 1.5]}}, "fermi_level_below_the_valence_band_top_eV": {"300 K": [-0.13, -0.07, -0.01, 0.07], "600 K": [-0.35, -0.23, -0.11, 0.02], "900 K": [-0.59, -0.41, -0.23, -0.04]}, "conductivity_mass_in_electron_masses": {"300 K": [3.9, 3.9, 4.1, 4.9], "600 K": [6.2, 6.2, 6.3, 7.2], "900 K": [8.9, 8.9, 9.0, 9.7]}, "seebeck_mass_in_electron_masses": {"300 K": [4.0, 4.0, 4.1, 4.9], "600 K": [4.7, 4.7, 4.7, 4.8], "900 K": [4.9, 4.9, 4.9, 4.9]}, "highest_power_factor_over_relaxation_time_1e10_W_per_m_K2_s": {"300 K": 9.4, "600 K": 16, "900 K": 18}, "doping_at_that_power_factor_per_cm3": {"300 K": 9e+20, "600 K": 1e+21, "900 K": 1e+21}, "seebeck_coefficient_at_that_power_factor_microvolt_per_K": {"300 K": 132, "600 K": 201, "900 K": 250}, "gap_of_these_bands_eV": 5.63}, "ground_state": {"method": "r²SCAN", "program": "dft", "energy_above_hull_meV_per_atom": 0, "magnetic_order": "none"}, "notes_on_the_results": {"notes": ["The bands are r²SCAN's, corrected by a fit to HSE06's own levels at 38 k-points. Near the edges the fit misses a point that is left out of it by about 3 meV, on average.", "The bands have a gap of 5.63 eV, against a gap of 4.50 eV in r²SCAN with spin–orbit coupling.", "Within 0.3 eV of their top, the valence bands have maxima at the zone-boundary point k = (1, 0, 0) (one valley), at Γ (one valley, 0.07 eV lower), at a point near k = (0.5, 0, 0.01) (2 valleys, 0.12 eV lower) and at the zone-boundary point k = (0.5, 0.5, −0.5) (2 valleys, 0.27 eV lower). Here k is in the reciprocal axes of the conventional cell. Valleys with a barrier of under 15 meV between them count as one.", "The highest power factor is sought among the dopings of 10¹⁷ to 10²¹ per cm³ that give the coefficient the carriers' own sign, and leave the Fermi level within 0.5 eV of the gap. At 600 and 900 K it is still rising at one of those limits."]}, "run_times": {"this_property": ["r²SCAN+SOC single point with band energies, 6 runs (20 atoms, 36 k-points): from 15 s (bands at 8 k-points) to 66 s (bands at 51 k-points) on 16 vCPUs (Intel Xeon), summing to 3.4 min.", "Gaussian-process model of a hybrid's correction to the bands, 3 runs: 1 s each on 4 vCPUs (AMD EPYC), summing to 3 s.", "HSE06+SOC single point with band energies, 3 runs (20 atoms, 18 k-points, light settings): from 95 s (bands at 9 k-points) to 3.3 min (bands at 12 k-points) on 16 vCPUs (Intel Xeon), summing to 6.9 min.", "BoltzTraP2, band interpolation and Boltzmann transport (20 atoms, 14 bands, 156 irreducible k-points): 4 s on 4 vCPUs (AMD EPYC).", "BoltzTraP2, band interpolation and search for valleys (20 atoms, 14 bands, 156 irreducible k-points): 2 s on 4 vCPUs (AMD EPYC).", "Together these used 2.7 vCPU-hours."]}}